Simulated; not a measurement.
{"formula": "Sr2Ca6Ni", "space_group": "Fm-3m", "property": "relaxed structure and formation energy", "method": {"name": "r²SCAN", "program": "dft", "known_error": "On magnetic metals in our tests, it missed measured formation enthalpies by 0.08 eV per atom and volumes by 2% on average. Its competing phases and elements may have used any of our builds. Put on one zero, their energies agreed within 0.13 meV per atom in nine of ten, but about one magnetic run in fifty ended in another state."}, "notes": ["A learned potential took the relaxation's first steps, and DFT finished it. No distortion of lower symmetry was looked for, except any that an order of spins or orbitals brings, so the crystal may be unstable against one.", "The hull is built from a list of measured and predicted phases of these elements, in the same method. Most of those were relaxed by a learned potential and then loosely by DFT, which in a few left the potential's cell as it was.", "In our tests the cohesive energies of 22 transition metals missed by 0.4 eV per atom on average, and a compound carries its elements' errors in proportion.", "The states at the Fermi level are averaged over about 0.1 eV.", "Our list of phases has no other structure of this formula, so none was compared.", "r²SCAN can give a metal moments that are too large, or that the real one lacks, and can choose the wrong order."], "values": {"formation_energy_eV_per_atom": -0.014, "energy_above_hull_meV_per_atom": 18, "cohesive_energy_eV_per_atom": 2.32, "band_gap_eV": 0.0, "states_at_fermi_level_per_eV_per_atom": 0.59, "unenhanced_sommerfeld_coefficient_mJ_per_K2_per_mol_of_atoms": 1.39, "density_g_per_cm3": 2.13, "volume_Å3_per_atom": 41.12, "magnetic_order": "ferromagnetic", "kind_of_order_is_decided_in_this_method": true, "net_moment_μB_per_formula_unit": 1.17, "dimensions_of_bonding": 3, "is_polar": false, "nearest_neighbours_Å": {"Ca–Ni": 2.78, "Sr–Ca": 4.03}, "neighbours": {"Sr": "12 Ca at 4.03 Å [cuboctahedron]", "Ca": "1 Ni at 2.78 Å, 4 Ca at 3.93 Å and 4 Sr at 4.03 Å", "Ni": "6 Ca at 2.78 Å [octahedron]"}, "lowest_mixture_of_other_formulas": [{"formula": "Ca", "share_of_atoms": 0.389}, {"formula": "Sr2Ca", "space_group": "P-3m1", "share_of_atoms": 0.333, "formation_energy_eV_per_atom": -0.01, "structure_is_from": "our own calculations"}, {"formula": "Ca3Ni2", "space_group": "C2/m", "share_of_atoms": 0.278, "formation_energy_eV_per_atom": -0.102, "structure_is_from": "our own calculations"}], "energy_above_that_mixture_meV_per_atom": 18}, "structure": {"cell": {"a": 11.397}, "sites": [["Sr", "8c", 0.25, 0.25, 0.25], ["Ca", "24e", 0.244, 0, 0], ["Ni", "4a", 0, 0, 0]], "relaxed_in": "r²SCAN", "before_relaxation": {"source": "a calculated one from the Alexandria database", "space_group": "Fm-3m", "cell": {"a": 11.325}, "sites": [["Sr", "8c", 0.25, 0.25, 0.25], ["Ca", "24e", 0.2458, 0, 0], ["Ni", "4a", 0, 0, 0]]}}, "notes_on_the_results": {"notes": ["The formation energy is relative to fcc Sr (ferromagnetic in r²SCAN, unlike the real metal; the moments lower that metal by about 8 meV per Sr atom), fcc Ca and ferromagnetic fcc Ni.", "The relaxed crystal is itself among the listed phases, one from Alexandria."]}, "run_times": {"relaxation_and_ground_state": ["The learned potential PET-OMat, first guess at the structure, which DFT may not use (9 atoms): 8 s on 4 vCPUs (AMD EPYC).", "r²SCAN single point, 6 runs (9 atoms): from 12 s (5×5×5 k-mesh, light settings) to 23 s (128 k-points, spin-polarised, light settings) on 4 vCPUs (AMD EPYC), summing to 1.9 min.", "r²SCAN single point, 2 runs (18 atoms, spin-polarised, light settings): 13 s (54 k-points) and 18 s (64 k-points) on 16 vCPUs (AMD EPYC).", "r²SCAN relaxation, 3 runs (9 atoms): from 6 s (6×6×6 k-mesh, 3 steps) to 20 s (5×5×5 k-mesh, spin-polarised, 5 steps) on 16 vCPUs (AMD EPYC), summing to 39 s.", "r²SCAN single point with band energies (9 atoms, 6×6×6 k-mesh, bands at 29 k-points, spin-polarised): 19 s on 16 vCPUs (AMD EPYC).", "Together these used 32 vCPU-minutes."]}}